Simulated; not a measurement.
{"formula": "Cs2MgZnAs2", "space_group": "Ibam", "property": "electric field gradients and quadrupole couplings", "method": {"name": "r²SCAN+rVV10", "program": "dft", "known_error": "In our tests on 74 crystals, 83 quadrupole couplings of various elements lay typically 10% from the measured ones, and within 25% four times in five, though small ones can be far off."}, "notes": ["The gradients are for atoms at rest. Vzz is the tensor's principal value of largest size. A coupling is the size of eQVzz/h, for the isotope's tabulated quadrupole moment Q (Stone, IAEA, INDC(NDS)-0833, 2021)."], "caution": "Some of these results are doubtful; see the notes after them.", "structure": {"cell": {"a": 6.332, "b": 17.154, "c": 6.372}, "sites": [["Cs", "8j", 0.2462, 0.3227, 0], ["Mg", "4a", 0, 0, 0.25], ["Zn", "4b", 0.5, 0, 0.25], ["As", "8j", 0.2393, 0.5828, 0]], "relaxed_in": "r²SCAN+rVV10", "starting_structure": "a calculated one from the Alexandria database"}, "values": {"sites": {"Cs": {"Vzz_1e21_V_per_m2": 1.7, "asymmetry": 0.95, "isotope": "133Cs", "quadrupole_coupling_size_MHz": 0.141, "highest_NQR_line_MHz": 0.027}, "Mg": {"Vzz_1e21_V_per_m2": 0.67, "asymmetry": 0.62, "isotope": "25Mg", "quadrupole_coupling_size_MHz": 3.21, "highest_NQR_line_MHz": 0.905}, "Zn": {"Vzz_1e21_V_per_m2": -0.88, "asymmetry": 0.54, "isotope": "67Zn", "quadrupole_coupling_size_MHz": 2.6, "highest_NQR_line_MHz": 0.742}, "As": {"Vzz_1e21_V_per_m2": -5.24, "asymmetry": 0.51, "Vzz_axis": "at 90° to its shortest bond (to Zn)", "isotope": "75As", "quadrupole_coupling_size_MHz": 39.4, "highest_NQR_line_MHz": 20.5}}}, "ground_state": {"method": "r²SCAN+rVV10", "program": "dft", "energy_above_hull_meV_per_atom": 14, "magnetic_order": "none"}, "notes_on_the_results": {"notes": ["By Löwdin's projections, As's p orbital along the axis of Vzz holds 1.52 electrons, and the two across it 1.46 each on average. These counts move charge from anions to cations, so they compare only between sites with like neighbours, and to about 0.03 electron. In our tests an imbalance of under 0.2 electron followed the gradient poorly.", "Where the asymmetry is near 1, Vzz's sign and axis say little.", "The remaining notes are on the crystal's structure and ground state.", "The crystal's strongest bonds, judged by their lengths, formed layers before its relaxation, and now form a three-dimensional network.", "At its size, the gap in r²SCAN+rVV10 is typically 20 to 40% too narrow, by our tests, and can be under half the real one."]}, "run_times": {"this_property": ["r²SCAN+rVV10 single point with electric field gradients (12 atoms, 120 k-points): 42 s on 4 vCPUs (Intel Xeon).", "r²SCAN+rVV10 single point (12 atoms, 120 k-points): 46 s on 4 vCPUs (Intel Xeon).", "Together these used 5.9 vCPU-minutes."]}}